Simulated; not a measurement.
{"formula": "Ti3MoPt", "space_group": "Cmcm", "property": "optical response and colour of a metal", "method": {"name": "r²SCAN", "program": "dft", "known_error": "In our tests on 21 metals, its reflectance near 633 nm missed the measured one by 4 percentage points in the median, but by 19 to 28 in copper, TiN and AuAl₂, and in an earlier test by 38 in VN."}, "notes": ["The spectrum is that of independent particles, without local fields or spin–orbit coupling. The free electrons' damping isn't calculated, but taken as 0.1 eV. The transitions between bands are smeared by 0.1 eV, and their lifetimes, which would smooth peaks and dips, are left out.", "A reflectance is a flat surface's at normal incidence, and the colour is that of its mirror reflection in daylight. They and ε are means over polarisations. The film is free-standing and has that mean ε, and the sunlight is AM1.5G. The sphere is far smaller than the wavelength, and a value for a range is a mean over photon energy.", "The lowest plasmon is taken as the first energy at which ε₁ rises through zero with an ε₂ under 2, or under 5 if that zero is sharp. The strongest peak of energy loss can lie far higher. Over 8 eV ε₁ often grazes zero, so the plasmon can be many eV wide, and another zero could have counted. Its energy hasn't been tested against measurement."], "structure": {"cell": {"a": 4.429, "b": 15.888, "c": 4.43}, "sites": [["Ti", "4c", 0, 0.0545, 0.25], ["Ti", "4c", 0, 0.2498, 0.25], ["Ti", "4c", 0, 0.4446, 0.25], ["Mo", "4c", 0, 0.8491, 0.25], ["Pt", "4c", 0, 0.65, 0.25]], "relaxed_in": "r²SCAN", "starting_structure": "a calculated one from the Alexandria database"}, "values": {"unscreened_plasma_energy_of_free_electrons_eV": 3.24, "least_unscreened_plasma_energy_over_polarisations_eV": 1.78, "polarisation_of_plasmon_and_onset": "along c", "lowest_plasmon_eV": 14.01, "interband_onset_eV": null, "reflectance_percent": {"450 nm": 60, "550 nm": 63, "633 nm": 62, "650 nm": 63}, "permittivity_at_633_nm": {"ε1": 2.2, "ε2": 37}, "interband_ε2": {"0.5 eV": 53, "0.75 eV": 57, "1 eV": 47, "1.25 eV": 43, "1.5 eV": 44, "2 eV": 37, "3 eV": 22, "5 eV": 9.1}, "colour_CIELAB": {"L*": 83, "a*": -1, "b*": 2, "C*": 2}, "sunlight_absorbed_by_an_opaque_piece_percent": 37, "daylight_through_a_10_nm_film_percent": 12, "width_of_hyperbolic_range_eV": 0.0, "absorption_of_a_small_sphere_in_water_um2_per_um3": {"400 to 700 nm": 9.4, "700 to 1350 nm": 2.9}, "mean_interband_ε2_from_800_to_2500_nm": 49}, "ground_state": {"method": "r²SCAN", "program": "dft", "energy_above_hull_meV_per_atom": 19, "magnetic_order": "none"}, "notes_on_the_results": {"notes": ["The free electrons' plasma energy is 3.24 eV (3.7 along a, 1.8 along b and 3.8 along c). The plasmon is given for light polarised along c, where the crystal conducts best. That polarisation's ε₁ first rises through zero at 0.49 eV, but with an ε₂ of 53 that is too damped to count as a plasmon. The lowest zero that is sharp, or has little loss, is the plasmon at 14.01 eV.", "For light polarised along c, the ε₂ of the transitions between bands is already over 1 at 0.3 eV, the lowest energy that is looked at, so no onset is given. A clear window, in which it stays under 1 just above the plasmon, is looked for only where the plasmon lies under 5 eV.", "The absorption of a small sphere of it in water has no strong, clear peak between 0.5 and 5 eV, but rises to 57 μm² per μm³ by 5 eV. The sphere's plasmon needs ε₁ near −3.5 and a small ε₂.", "From 0.3 eV, the lowest energy that is looked at, to 0.49 eV, ε₁ is negative for one polarisation and positive for another. But to count as hyperbolic it has to be larger in size than ε₂ in both, and no such range is 0.05 eV wide. Within that stretch it comes nearest at 0.38 eV, where ε is −35 + 66i along a, 44 + 80i along b and −36 + 64i along c."]}, "run_times": {"this_property": ["r²SCAN single point with independent-particle optics (10 atoms, 400 k-points, 100-point k-mesh for the optics, 167 bands, k·p interpolation between the k-points): 95 s on 4 vCPUs (AMD EPYC)."]}}